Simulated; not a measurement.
{"formula": "Sc3Ru2Ir", "space_group": "P4/mmm", "property": "Bader charges", "method": {"name": "r²SCAN, with Bader's analysis of the density", "program": "our DFT code", "known_error": "In our tests on over 100 crystals, our DFT code's and VASP's mean charges of an element differed by 0.01 e in the median, and by about 0.3 e at most, in perchlorates, where our DFT code's match a calculation with all the electrons."}, "notes": ["Sites are numbered by element in the order of the structure's list, and are given only where an element's atoms differ by 0.05 e or more.", "A Bader charge is not an oxidation state: in a salt it's usually smaller, and in an alloy it also counts how the atoms share the space.", "Our own script averages the atoms' charges, and gives any maximum of the density on a bond between two like atoms of a non-metal or metalloid to those atoms.", "Electrons between the atoms, as in an electride, count as an atom's unless the density has a maximum there.", "The values leave out spin–orbit coupling."], "values": {"mean_charges_e": {"Sc": 1.53, "Ru": -1.46, "Ir": -1.66}, "charges_of_unlike_sites_e": {"Sc1": 1.48, "Sc2": 1.55}, "mean_basin_volumes_Å3": {"Sc": 9.8, "Ru": 22.3, "Ir": 24.0}}, "structure": {"cell": {"a": 3.196, "c": 9.598}, "sites": [["Sc", "1a", 0, 0, 0], ["Sc", "2g", 0, 0, 0.3301], ["Ru", "2h", 0.5, 0.5, 0.1664], ["Ir", "1d", 0.5, 0.5, 0.5]], "relaxed_in": "r²SCAN", "starting_structure": "a calculated one from the Open Quantum Materials Database"}, "ground_state": {"method": "r²SCAN", "program": "our DFT code", "energy_above_hull_meV_per_atom": 14, "magnetic_order": "none"}, "notes_on_the_results": {"notes": ["The remaining notes are on the crystal's structure and ground state.", "The crystal lies 14 meV per atom above another structure of this formula, one built by analogy with a form of Sc₃Co₂Ir, in space group P-3m1."]}, "run_times": {"this_property": ["Our DFT code, r²SCAN single point with Bader charges (6 atoms, 968 k-points): 14 s on 4 vCPUs (AMD EPYC)."]}}